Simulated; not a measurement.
{"formula": "Sc2NiAg", "space_group": "P4/mmm", "property": "optical response and colour of a metal", "method": {"name": "r²SCAN", "program": "dft", "known_error": "In our tests on 21 metals, its reflectance near 633 nm missed the measured one by 4 percentage points in the median, but by 19 to 28 in copper, TiN and AuAl₂, and in an earlier test by 38 in VN."}, "notes": ["The spectrum is that of independent particles, without local fields or spin–orbit coupling. The free electrons' damping isn't calculated, but taken as 0.1 eV. The transitions between bands are smeared by 0.1 eV, and their lifetimes, which would smooth peaks and dips, are left out.", "A reflectance is a flat surface's at normal incidence, and the colour is that of its mirror reflection in daylight. They and ε are means over polarisations. The film is free-standing and has that mean ε, and the sunlight is AM1.5G. The sphere is far smaller than the wavelength, and a value for a range is a mean over photon energy. The dip is the lowest clear local minimum from 390 to 750 nm, and its place is only rough.", "r²SCAN puts the filled d bands of Ag too high, so any transitions from them begin too low, in a true metal by some tenths of an eV.", "The lowest plasmon is taken as the first energy at which ε₁ rises through zero with an ε₂ under 2, or under 5 if that zero is sharp. The strongest peak of energy loss can lie far higher. Over 8 eV ε₁ often grazes zero, so the plasmon can be many eV wide, and another zero could have counted. Its energy hasn't been tested against measurement."], "values": {"unscreened_plasma_energy_of_free_electrons_eV": 5.58, "polarisation_of_plasmon_and_onset": "none, as they are those of the mean ε", "lowest_plasmon_eV": 11.8, "interband_onset_eV": null, "reflectance_percent": {"450 nm": 36, "550 nm": 34, "633 nm": 41, "650 nm": 44}, "permittivity_at_633_nm": {"ε1": -1.4, "ε2": 6.7}, "dip_in_reflectance": {"wavelength_nm": 500, "reflectance_percent": 34}, "interband_ε2": {"0.5 eV": 29, "0.75 eV": 18, "1 eV": 14, "1.25 eV": 8.4, "1.5 eV": 7.5, "2 eV": 6.4, "3 eV": 10, "5 eV": 7.9}, "plasmonic_quality_−ε1/ε2_at_633_nm": 0.21, "colour_CIELAB": {"L*": 66, "a*": 6, "b*": -1, "C*": 6}, "sunlight_absorbed_by_an_opaque_piece_percent": 41, "daylight_through_a_10_nm_film_percent": 50, "width_of_hyperbolic_range_eV": 0.0, "absorption_of_a_small_sphere_in_water_um2_per_um3": {"400 to 700 nm": 23, "700 to 1350 nm": 9.5}, "mean_interband_ε2_from_800_to_2500_nm": 14}, "structure": {"cell": {"a": 3.207, "c": 6.895}, "sites": [["Sc", "2g", 0, 0, 0.2221], ["Ni", "1c", 0.5, 0.5, 0], ["Ag", "1d", 0.5, 0.5, 0.5]], "relaxed_in": "r²SCAN", "starting_structure": "a calculated one from the Alexandria database"}, "ground_state": {"method": "r²SCAN", "program": "dft", "energy_above_hull_meV_per_atom": 2, "magnetic_order": "none"}, "notes_on_the_results": {"notes": ["The mean ε₁ first rises through zero at 2.08 eV, but with an ε₂ of 6.9 that is too damped to count as a plasmon. The lowest zero that is sharp, or has little loss, is the plasmon at 11.80 eV.", "Up to 8 eV, the mean ε₂ of the transitions between bands has local peaks of 12 at 3.4 eV and 7.1 at 6.5 eV. It is already over 1 at 0.3 eV, the lowest energy that is looked at, so no onset is given. A clear window, in which it stays under 1 just above the plasmon, is looked for only where the plasmon lies under 5 eV.", "At 633 nm, depending on the polarisation, it reflects 39% across c and 45% along c, a contrast of 6 points.", "Between 0.5 and 5 eV, a small sphere of it in water absorbs with its most prominent peak at 1.86 eV, where its cross-section for each volume is 30 μm² per μm³ and ε is −2.5 + 6.3i for the polarisation that absorbs most. By 5 eV that cross-section has risen further, to 58. The sphere's plasmon needs ε₁ near −3.5 and a small ε₂.", "From 4.45 eV to 5.04 eV, ε₁ is negative for one polarisation and positive for another, and that is the widest of several such stretches. But to count as hyperbolic it has to be larger in size than ε₂ in both, and no such range is 0.05 eV wide. Within that stretch it comes nearest at 4.84 eV, where ε is −0.64 + 7.4i across c and 0.70 + 7.3i along c."]}, "run_times": {"this_property": ["r²SCAN single point with independent-particle optics (4 atoms, 784 k-points, 196-point k-mesh for the optics, 69 bands, k·p interpolation between the k-points): 31 s on 4 vCPUs (AMD EPYC)."]}}